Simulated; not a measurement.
{"formula": "KLuS2", "space_group": "R-3m", "property": "orbital make-up of the electronic states", "method": {"name": "r²SCAN, with Löwdin's projections of the states", "program": "our DFT code", "known_error": "In our tests on 61 crystals, our DFT code and VASP agreed within 0.05 eV on a centre and 1 point on a share nine times in ten, but another choice of orbitals often changes a share by 10 to 60% of itself, and typically moves a centre by 0.1 eV, or by 0.3 for an early metal's d and 0.7 for a metal's p."}, "notes": ["Our DFT code projects the states on free atoms' orbitals, made orthogonal by Löwdin's method, and our own script averages over energy, so counts and shares are approximate.", "A shell's centre is the mean energy of the middle 80% of its filled states, over all its element's atoms, and its marks are the means around their 10% and 90% points. Its count includes its share of the bonds, so a formally empty shell has one too.", "Energies are from the valence-band top, and states are counted down to −12 eV, or −17 for K 3p, Lu 5d and S 3p. A shell may have gaps between its marks, so its centre is a mean and needn't be a level. Weight in a distant band can pull a mark far out, and the centre too.", "The shares of the highest filled and the lowest empty state are means over any states that are degenerate with them. Those within 0.3 eV can differ, since a flatter band nearby can outweigh that state.", "The rest of the states lies in shells that aren't named, such as most elements' outer s, or in no orbital, as between the atoms. Most metals' empty p shells aren't projected on, so their neighbours' counts and shares take in part of that weight.", "The d shell of Lu is wide enough to take in part of the neighbours' states, so its weight in the filled states can be too high.", "r²SCAN puts Lu's filled 4f levels too high, so their centre is too shallow.", "These states are calculated without spin–orbit coupling, which would split Lu 4f.", "The remaining notes are on the crystal's structure and ground state.", "The gap in r²SCAN is typically 20 to 30% too narrow, by our tests."], "values": {"filled_shells": {"K 3p": {"electrons_per_atom": 6.0, "centre_eV": -13.03, "lower_mark_eV": -13.2, "upper_mark_eV": -12.7}, "Lu 5d": {"electrons_per_atom": 1.8, "centre_eV": null, "lower_mark_eV": null, "upper_mark_eV": -1.3}, "Lu 4f": {"electrons_per_atom": 14.0, "centre_eV": -3.63, "lower_mark_eV": -3.7, "upper_mark_eV": -3.6}, "S 3p": {"electrons_per_atom": 4.9, "centre_eV": -1.67, "lower_mark_eV": -3.0, "upper_mark_eV": -0.6}}, "shares_within_0.3_eV_of_the_valence_band_top_percent": {"S 3p": 94, "Lu 4f": 2, "Lu 5d": 2, "the rest": 2}, "shares_within_0.3_eV_of_the_conduction_band_bottom_percent": {"Lu 5d": 72, "S 3p": 8, "the rest": 21}, "shares_of_the_highest_filled_state_percent": {"S 3p": 97, "Lu 4f": 2, "the rest": 1}, "shares_of_the_lowest_empty_state_percent": {"Lu 5d": 73, "S 3p": 7, "the rest": 21}}, "structure": {"cell": {"a": 3.952, "c": 21.904}, "sites": [["K", "3a", 0, 0, 0], ["Lu", "3b", 0, 0, 0.5], ["S", "6c", 0, 0, 0.2331]], "relaxed_in": "r²SCAN", "starting_structure": "a measured one from the Crystallography Open Database"}, "ground_state": {"method": "r²SCAN", "program": "our DFT code", "energy_above_hull_meV_per_atom": 0, "magnetic_order": "none"}, "notes_on_the_results": {"notes": ["Part of Lu 5d lies far down, among the s bands, which pull its lower mark down to −11.3 eV, and can pull its centre too, which comes out at −3.43 eV, so neither is given as a value.", "The highest energy at which K 3p holds most of the states is −12.87 eV, and the next band begins 0.60 eV above that."]}, "run_times": {"this_property": ["Our DFT code, r²SCAN single point with density of states (4 atoms, 8×8×8 k-mesh, 16×16×16 k-mesh for the density of states): 21 s on 4 vCPUs (AMD EPYC)."]}}